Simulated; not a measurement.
{"formula": "HgBeSe2", "space_group": "I-42d", "property": "surface energy and band edges", "of": {"face": "(1 0 1)", "terminations": ["half a plane of Se, with Hg at 0.63 Å beneath it as cut", "half a plane of Se, with Hg at 0.63 Å beneath it as cut"]}, "method": {"name": "r²SCAN on a slab, with HSE06 for the band edges that are marked so", "program": "dft", "known_error": "In our tests on ten faces, ionisation energies were on average 0.4 eV off in HSE06 and 0.8 in r²SCAN, and up to 1.1 and 1.7 too low (MgO), and seven faces' affinities 0.3 and 0.4 eV off on average, and up to 0.9 and 1.2; the surface energy is untested."}, "notes": ["The band edges are the crystal's own, and leave out the face's states in the gap, which either side may hold.", "The cut leaves half of one plane on each side, and a face that ends in a whole plane can have very different values.", "The cut breaks 8.5 Hg–Se (2.67 Å) and 2.8 Be–Se (2.25 Å) bonds per nm², for the two new faces together.", "The slab's two sides end in the same planes, but their atoms may lie differently, so its energy and stress are their means, and any pair of numbers has one for each.", "The slab is bare and stoichiometric. A learned potential (PET-OMat) chose its cut and starting positions, from which r²SCAN relaxed it, with its middle held. A reconstruction may have been missed.", "The values leave out spin–orbit coupling.", "The remaining notes are on the crystal's structure and ground state.", "The gap in r²SCAN is typically 20 to 30% too narrow, by our tests."], "caution": "Some of these results are doubtful; see the notes after them.", "values": {"mean_surface_energy_J_per_m2": 0.5, "ionisation_energy_eV": [6.1, 6.19], "electron_affinity_eV": [4.73, 4.82], "ionisation_energy_hse06_eV": [6.4, 6.48], "electron_affinity_hse06_eV": [4.54, 4.62], "filled_surface_states_above_valence_top_eV": 0.49, "mean_tensile_surface_stress_averaged_over_directions_N_per_m": -0.1, "outer_atoms_move_out_from_slab_middle_A": [{"Se": 0.15}, {"Se": 0.11}]}, "structure": {"cell": {"a": 5.743, "c": 10.849}, "sites": [["Hg", "4a", 0, 0, 0], ["Be", "4b", 0, 0, 0.5], ["Se", "8d", 0.3128, 0.25, 0.125]], "relaxed_in": "r²SCAN", "starting_structure": "a calculated one from the Alexandria database", "slab": {"atoms": 64, "thickness_A": 20.3, "surface_cell": {"a": 6.78, "b": 10.58, "gamma": 100.4}}}, "ground_state": {"method": "r²SCAN", "program": "dft", "energy_above_hull_meV_per_atom": 30, "magnetic_order": "none"}, "notes_on_the_results": {"notes": ["Relaxing moves Hg atoms by up to 1.2 Å, so the values are of a face that has rearranged, and may no longer end as it was cut.", "Another cut of this face gives 0.5 J/m², as the mean of its two sides.", "Another cut of this face gives 0.53 J/m²."]}, "run_times": {"this_property": ["The learned potential PET-OMat, first guess at the structure, which DFT may not use (8 atoms): 8 s on 4 vCPUs (AMD EPYC).", "The learned potential PET-OMat, screening and relaxations of candidate slabs, 3 runs (at most 128 atoms): from 39 s (1 face) to 7.2 min (13 faces) on 16 vCPUs (AMD EPYC), summing to 9.3 min.", "r²SCAN relaxation in a fixed cell, 10 runs (cell with vacuum): from 18 s (24 atoms, 9 k-points, 4 steps) to 90 s (64 atoms, 6 k-points, 7 steps) on 16 vCPUs (AMD EPYC), summing to 8.9 min.", "r²SCAN single point, 16 runs: from 16 s (48 atoms, 4 k-points, cell with vacuum) to 3.5 min (64 atoms, 48 k-points, cell with vacuum) on 16 vCPUs (AMD EPYC), summing to 16 min.", "r²SCAN single point, 8 runs: from 8 s (8 atoms, 54 k-points) to 42 s (48 atoms, 3 k-points, cell with vacuum) on 4 vCPUs (AMD EPYC), summing to 3.5 min.", "r²SCAN single point with band energies, 5 runs (cell with vacuum): from 44 s (40 atoms, 9 k-points, bands at 20 k-points) to 2.9 min (72 atoms, 8 k-points, bands at 18 k-points) on 16 vCPUs (AMD EPYC), summing to 9.0 min.", "r²SCAN single point with band energies (8 atoms, 75 k-points, bands at 1 k-point): 8 s on 4 vCPUs (AMD EPYC).", "HSE06 single point with band energies (8 atoms, 75 k-points, bands at 1 k-point): 27 s on 16 vCPUs (AMD EPYC).", "HSE06 single point, 5 runs (cell with vacuum): from 26 s (24 atoms, 4 k-points) to 2.2 min (48 atoms, 4 k-points) on 16 vCPUs (AMD EPYC), summing to 8.0 min.", "Together these used 14 vCPU-hours.", "These runs were for 5 cuts of its faces together."]}}